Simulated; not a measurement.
{"formula": "HoNi4B", "space_group": "P6/mmm", "property": "optical response and colour of a metal", "method": {"name": "r²SCAN", "program": "our DFT code", "known_error": "In our tests on 21 metals, its reflectance near 633 nm missed the measured one by 4 percentage points in the median, but by 19 to 28 in copper, TiN and AuAl₂, and in an earlier test by 38 in VN."}, "notes": ["The spectrum is that of independent particles, without local fields or spin–orbit coupling. The free electrons' damping isn't calculated, but taken as 0.1 eV. The transitions between bands are smeared by 0.1 eV, and their lifetimes, which would smooth peaks and dips, are left out.", "A reflectance is a flat surface's at normal incidence, and the colour is that of its mirror reflection in daylight. They and ε are means over polarisations. The film is free-standing and has that mean ε, and the sunlight is AM1.5G. The sphere is far smaller than the wavelength, and a value for a range is a mean over photon energy.", "The 4f electrons of Ho are held in the core, so every transition from or to them is missing.", "The lowest plasmon is taken as the first energy at which ε₁ rises through zero with an ε₂ under 2, or under 5 if that zero is sharp. The strongest peak of energy loss can lie far higher. Over 8 eV ε₁ often grazes zero, so the plasmon can be many eV wide, and another zero could have counted. Its energy hasn't been tested against measurement.", "The remaining notes are on the crystal's structure and ground state.", "Ho is calculated as trivalent, with its 4f electrons held in the core, so their moment and levels are left out. Its PAW file is pslibrary's, regenerated with an added f projector that was set by agreement with VASP."], "values": {"unscreened_plasma_energy_of_free_electrons_eV": 3.72, "least_unscreened_plasma_energy_over_polarisations_eV": 2.92, "polarisation_of_plasmon_and_onset": "along c", "lowest_plasmon_eV": 14.89, "interband_onset_eV": null, "reflectance_percent": {"450 nm": 58, "550 nm": 62, "633 nm": 63, "650 nm": 62}, "permittivity_at_633_nm": {"ε1": -5.6, "ε2": 27}, "interband_ε2": {"0.5 eV": 79, "0.75 eV": 63, "1 eV": 45, "1.25 eV": 32, "1.5 eV": 28, "2 eV": 26, "3 eV": 11, "5 eV": 7.4}, "plasmonic_quality_−ε1/ε2_at_633_nm": 0.21, "colour_CIELAB": {"L*": 83, "a*": 0, "b*": 3, "C*": 3}, "sunlight_absorbed_by_an_opaque_piece_percent": 37, "daylight_through_a_10_nm_film_percent": 20, "width_of_hyperbolic_range_eV": 0.0, "absorption_of_a_small_sphere_in_water_um2_per_um3": {"400 to 700 nm": 16, "700 to 1350 nm": 4.5}, "mean_interband_ε2_from_800_to_2500_nm": 46}, "structure": {"cell": {"a": 4.916, "c": 6.88}, "sites": [["Ho", "1a", 0, 0, 0], ["Ho", "1b", 0, 0, 0.5], ["Ni", "2c", "1/3", "2/3", 0], ["Ni", "6i", 0.5, 0, 0.2913], ["B", "2d", "1/3", "2/3", 0.5]], "relaxed_in": "r²SCAN", "starting_structure": "a measured one from the Crystallography Open Database"}, "ground_state": {"method": "r²SCAN", "program": "our DFT code", "energy_above_hull_meV_per_atom": 0, "magnetic_order_without_4f_moments": "none"}, "notes_on_the_results": {"notes": ["The free electrons' plasma energy is 3.72 eV (2.9 across c and 4.9 along c). The plasmon is given for light polarised along c, where the crystal conducts best. That polarisation's ε₁ first rises through zero at 8.64 eV, but with an ε₂ of 2.1 that is too damped to count as a plasmon. With such a loss a zero counts only if its width is under a fifth of its energy, and this one's width is 1.83 eV. The lowest zero that is sharp, or has little loss, is the plasmon at 14.89 eV.", "For light polarised along c, the ε₂ of the transitions between bands is already over 1 at 0.3 eV, the lowest energy that is looked at, so no onset is given. A clear window, in which it stays under 1 just above the plasmon, is looked for only where the plasmon lies under 5 eV.", "At 633 nm, depending on the polarisation, it reflects 61% across c and 67% along c, a contrast of 6 points.", "The absorption of a small sphere of it in water has no strong, clear peak between 0.5 and 5 eV, but rises to 71 μm² per μm³ by 5 eV. The sphere's plasmon needs ε₁ near −3.5 and a small ε₂.", "From 0.37 eV to 0.84 eV, ε₁ is negative for one polarisation and positive for another, and that is the widest of several such stretches. But to count as hyperbolic it has to be larger in size than ε₂ in both, and no such range is 0.05 eV wide. Within that stretch it comes nearest at 0.68 eV, where ε is 7.7 + 63i across c and −33 + 71i along c."]}, "run_times": {"this_property": ["Our DFT code, r²SCAN single point with independent-particle optics (12 atoms, 567 k-points, 97 empty bands): 28 min on 4 vCPUs (AMD EPYC)."]}}